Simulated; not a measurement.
{"formula": "FeInUS3", "space_group": "Cmcm", "property": "magnetic ground state among collinear orders", "method": {"name": "r²SCAN", "program": "dft", "known_error": "On compounds of Ce, Yb and the actinides in our tests, it told rightly whether a magnet has a net moment or is an antiferromagnet in 29 of 41, and gave moments to 30 of 43 that have no magnetic order. Its competing phases and elements may have used any of our builds. Put on one zero, their energies agreed within 0.13 meV per atom in nine of ten, but about one magnetic run in fifty ended in another state."}, "notes": ["The moments are spins alone, and a site's is that within a sphere whose radius is about 0.4 of its atom's shortest bond.", "A label such as S1 counts that element's sites, in the structure's order.", "The values with spin–orbit coupling rest on a further run, with no atom moved and the spins started along c. All the others leave it out. A small change in an actinide's spin doesn't show that the coupling matters little.", "A partly filled 5f shell has several states in r²SCAN, and a calculation can end in one that is up to 0.1 eV per atom above the lowest, with another gap and another ranking of the magnetic orders. In our tests, r²SCAN's volumes for metals with moments on uranium ran from 4% too small to 7% too large.", "The moments on uranium are the spins alone, without the orbital moment, which opposes the spin and is usually as large or larger. The real moments on uranium, and their order, may be quite different, and in many such metals they vanish.", "Without a U, r²SCAN can turn an insulating sulfide or selenide with moments into a metal, as r²SCAN did GaV₄S₈ in our tests, though most such metals had no gap in HSE06 either.", "r²SCAN can give a metal moments that are too large, or that the real one lacks, and can choose the wrong order.", "r²SCAN puts the magnetic metals Cr, Fe and Co too low in energy beside many of their compounds, so this crystal's energy above the hull may be too high."], "caution": "Some of these results are doubtful; see the notes after them.", "structure": {"cell": {"a": 3.852, "b": 14.446, "c": 10.347}, "sites": [["Fe", "4c", 0, 0.468, 0.25], ["In", "4c", 0, 0.7552, 0.25], ["U", "4a", 0, 0, 0], ["S", "4c", 0, 0.0619, 0.25], ["S", "8f", 0, 0.3751, 0.0692]], "relaxed_in": "r²SCAN", "starting_structure": "a calculated one from the Alexandria database"}, "values": {"magnetic_order": "ferrimagnetic", "kind_of_order_is_decided_in_this_method": false, "net_moment_μB_per_formula_unit": 1.0, "magnetisation_T": 0.081, "site_moments_μB": {"Fe": 3.03, "U": -2.06, "S1": 0.1, "S2": 0.08}, "spin_polarisation_at_fermi_level_percent": -100, "whole_band_gap_of_the_insulating_spin_eV": 2.05, "with_spin_orbit": {"sizes_of_spin_moments_μB": {"Fe": 3.01, "U": 1.92}, "net_spin_moment_μB_per_formula_unit": 1.1}, "without_it_on_the_same_k_points": {"sizes_of_spin_moments_μB": {"Fe": 3.03, "U": 2.06}, "net_spin_moment_μB_per_formula_unit": 1.0}, "list_of_orders_from_another_structure_or_filling": [{"order": "the ground state's order (spins opposed in all of the Fe–U pairs at 3.26 Å, none of the Fe–Fe pairs at 3.85 Å, none of the U–U pairs at 5.17 Å and all of the Fe–U pairs at 7.24 Å)", "energy_meV_per_magnetic_atom": -194}, {"order": "spins opposed in all of the Fe–U pairs at 3.26 Å, none of the Fe–Fe pairs at 3.85 Å, none of the U–U pairs at 5.17 Å and none of the Fe–U pairs at 7.24 Å", "energy_meV_per_magnetic_atom": -191}, {"order": "spins opposed in half of the Fe–U pairs at 3.26 Å, all of the Fe–Fe pairs at 3.85 Å, all of the U–U pairs at 5.17 Å and half of the Fe–U pairs at 7.24 Å", "energy_meV_per_magnetic_atom": -109}, {"order": "parallel spins", "energy_meV_per_magnetic_atom": 0}]}, "ground_state": {"method": "r²SCAN", "program": "dft", "energy_above_hull_meV_per_atom": 93}, "notes_on_the_results": {"notes": ["By their coarse meshes of k-points, the list's energies can be several meV off.", "The runs in the list of orders had another structure, spin state or filling of the orbitals than the ground state, so their energies don't measure the coupling of its spins.", "The polarisation is averaged over about 0.1 eV, and is negative since it favours the minority spin.", "The magnetic order is undecided, since the lowest states are too close to rank with confidence. One of them has opposed spins and no net moment, and the values are for another. Spins are opposed in all of the Fe–U pairs at 3.26 Å and in none of the Fe–Fe pairs at 3.85 Å. The pairs that S bridges at over 140° are U–S–U at 5.17 Å (142°), all parallel.", "This is the lowest state found from 20 collinear starts. The list's distances and energies, per Fe or U atom, are from rougher runs with fewer k-points, on one structure close to the final one. With the two compared states relaxed and with the full k-points, this state lies 210 meV per Fe or U atom below parallel spins. The list leaves out further states, from −99 up.", "It is a half-metal, with its gap in the majority spin. DFT can miss strong correlation in the 5f bands of uranium, so the real states at the Fermi level may be quite different.", "Its orders lie further apart than couplings of spins could put them, mostly by their fillings of the 5f orbitals, so the order is in doubt."]}}